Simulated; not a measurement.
{"material": "MoB on Ge(001)", "family": "metallic compounds on silicon and germanium", "design": {"semiconductor": "Ge", "face": "(001)", "contact": "MoB"}, "name": "MoB on Ge(001)", "semiconductor": "Ge", "semiconductor_face": "(001)", "contact": "MoB", "contact_structure": "relaxed from COD 9008953", "contact_space_group": "I4_1/amd", "spin": "none, so any magnetic order is left out", "terminating_element": null, "segregated_element": null, "method": "Periodic cells of alternating semiconductor and contact, each with two interfaces and its own orientation of the contact, which takes the strain. The learned potential PET-MAD chose each cell's endings and arrangement. Our DFT code then relaxed all but the semiconductor's middle in r²SCAN (PAW, 480 eV). A barrier joins r²SCAN's Fermi level to the bulk's HSE06 band edges through the electrostatic potential in that middle, with spin–orbit coupling in the valence edge. It and the interface energy are means of the cell's two interfaces. The interface energy is against the bulk semiconductor and the strained contact, whose strain energy is the learned potential's, at the chemical potentials given, which are in the middle of any range that is left free, and against the pure element for any added atoms. That with no reservoir has each cell at the potentials that favour it least, of those that the two crystals allow. A relaxation has settled once its forces are under 0.12 eV/Å and the next step promises under 0.03 eV, or once they are under 0.35 eV/Å and two steps have gained under 0.03 eV.", "check_against_measurements": {"summary": "This method failed its comparison with measurements on such contacts. Against published barriers of 12 compound contacts on Si and Ge, half of them sputtered nitrides and most with one reading, it was 0.30 eV off (root mean square). The difference between two contacts was 0.36 eV off, which is worse than the 0.26 eV of predicting none, and had the right sign in only 7 of 18 pairs that differ by 0.2 eV or more. Three of the nitrides, including the worst miss, had an amorphous layer at the interface, which the calculation lacks, but it fails without them too. SiGe and interface energies are unchecked. So these values are this method's, and aren't known to be a real contact's.", "properties": {}}, "known_limit": "In the comparison with measurements, six of the seven contacts on Ge whose electron barriers were calculated under 0.35 eV measure 0.49 to 0.60 eV. So a low calculated electron barrier on Ge, or a high one for holes, is probably not a real contact's.", "notes": ["with one cell, the barrier is that of the arrangement found, and another search could give a different one", "every interface is clean and at 0 K; the search lets the outer 3 to 4 Å of each crystal mix, which for a reactive metal can take up most or all of the contact, as that may be only 11 Å thick", "the search is short and can miss the lowest arrangement, and the barriers have no image lowering or band bending", "the k-mesh is shifted to leave out the zone's centre, so states at a band's very edge aren't sampled; a negative barrier means that the Fermi level lies in the band, and its size is rough", "VASP supplied the band edges' small steps from the k-mesh to the true extrema, and the spin–orbit shift"], "caution": "Some of these results are doubtful; see the notes after them.", "electron_barrier_eV": 0.66, "hole_barrier_eV": -0.01, "hse06_band_gap_eV": 0.65, "interface_energy_J_per_m2": 1.88, "interface_energy_with_no_reservoir_J_per_m2": 1.93, "values_are": "means over the cells", "cells_without_a_result": 0, "barrier_standard_error_eV": 0.14, "barrier_standard_error_is": "from the 0.14 eV by which such a contact's cells usually scatter", "chemical_potentials_against_the_elements_eV": {"Ge": 0.0, "Mo": -0.53, "B": -0.53}, "cells": [{"contact_face": "(001)", "contact_strains_percent": [1.8, 1.8], "area_angstrom2": 80.5, "formula": "B63Ge82Mo64", "electron_barrier_eV": 0.66, "hole_barrier_eV": -0.01, "interface_energy_J_per_m2": 1.88, "depth_of_the_deepest_atom_whose_bonding_differs_from_the_bulks_angstrom": 4.3, "k_mesh": [4, 4, 1], "largest_force_eV_per_angstrom": 0.111, "relaxation_settled": true, "thickest_mixed_layer_angstrom": 0.0, "contact_atoms": 127, "contact_atoms_over_3.6_angstrom_from_the_semiconductors": 94, "structure_from_the_learned_potential": {"lattice_angstrom": [[4.013, 8.027, 0.0], [-8.027, 4.013, 0.0], [2.659, -3.571, 39.743]], "species": ["Mo", "Mo", "Mo", "Mo", "Mo", "Mo", "Mo", "Mo", "B", "B", "B", "B", "B", "B", "B", "B", "B", "B", "B", "B", "B", "B", "B", "B", "Mo", "Mo", "Mo", "Mo", "Mo", "Mo", "Mo", "Mo", "Ge", "Ge", "Ge", "Ge", "Ge", "Ge", "Ge", "Ge", "Ge", "Ge", "Ge", "Ge", "Ge", "Ge", "Ge", "Ge", "Ge", "Ge", "Ge", "Ge", "Ge", "Ge", "Ge", "Ge", "Ge", "Ge", "Ge", "Ge", "Ge", "Ge", "Ge", "Ge", "Ge", "Ge", "Ge", "Ge", "Ge", "Ge", "Ge", "Ge", "Ge", "Ge", "Ge", "Ge", "Ge", "Ge", "Ge", "Ge", "Ge", "Ge", "Ge", "Ge", "Ge", "Ge", "Ge", "Ge", "Ge", "Ge", "Ge", "Ge", "Ge", "Ge", "Ge", "Ge", "Ge", "Ge", "Ge", "Ge", "Ge", "Ge", "Ge", "Ge", "Ge", "Ge", "Ge", "Ge", "Ge", "Ge", "Ge", "Ge", "Ge", "Ge", "Mo", "Mo", "Mo", "Mo", "Mo", "Mo", "Mo", "Mo", "B", "B", "B", "B", "B", "B", "B", "B", "B", "B", "B", "B", "B", "B", "B", "Mo", "Mo", "Mo", "Mo", "Mo", "Mo", "Mo", "Mo", "Mo", "Mo", "Mo", "Mo", "Mo", "Mo", "Mo", "Mo", "B", "B", "B", "B", "B", "B", "B", "B", "B", "B", "B", "B", "B", "B", "B", "B", "Mo", "Mo", "Mo", "Mo", "Mo", "Mo", "Mo", "Mo", "Mo", "Mo", "Mo", "Mo", "Mo", "Mo", "Mo", "Mo", "B", "B", "B", "B", "B", "B", "B", "B", "B", "B", "B", "B", "B", "B", "B", "B", "Mo", "Mo", "Mo", "Mo", "Mo", "Mo", "Mo", "Mo"], "cartesian_positions_angstrom": [[-0.372, 3.948, -13.351], [-4.387, 5.95, -13.325], [-2.369, 9.976, -13.326], [-5.373, 8.964, -13.325], [-7.396, 4.95, -13.324], [-3.405, 2.938, -13.325], [-1.37, 6.969, -13.317], [1.625, 7.975, -13.306], [-2.38, 4.957, -12.642], [-6.38, 6.945, -12.618], [-1.378, 1.939, -12.62], [-5.399, 3.946, -12.6], [0.642, 5.973, -12.606], [-3.378, 7.96, -12.586], [-4.4, 10.977, -12.581], [-0.385, 8.962, -12.575], [-3.89, 4.445, -11.666], [-0.856, 5.465, -11.668], [0.13, 2.434, -11.654], [-2.91, 11.474, -11.644], [1.11, 9.471, -11.627], [-1.881, 8.463, -11.608], [2.136, 6.47, -11.603], [-4.868, 7.436, -11.601], [1.159, 4.442, -10.957], [-1.865, 3.472, -10.958], [-2.84, 6.434, -10.909], [-5.907, 5.424, -10.905], [-3.872, 9.467, -10.894], [3.103, 8.489, -10.867], [-0.908, 10.48, -10.881], [0.123, 7.458, -10.881], [-3.951, 4.61, -9.339], [-0.812, 5.376, -9.366], [-2.93, 1.694, -9.356], [0.226, 2.586, -9.311], [-2.916, 11.465, -9.31], [-2.219, 8.23, -9.065], [-5.528, 9.042, -8.843], [2.081, 7.49, -8.478], [-0.129, 8.011, -7.298], [-3.99, 8.065, -7.149], [4.046, 7.967, -7.032], [-0.727, 4.009, -7.112], [-3.332, 4.035, -6.979], [0.005, 9.998, -5.741], [-4.002, 6.045, -5.696], [-3.987, 9.99, -5.633], [-0.005, 2.033, -5.704], [-0.043, 6.013, -5.729], [2.007, 6.02, -4.257], [-2.007, 2.007, -4.257], [-2.007, 6.02, -4.257], [-2.007, 10.033, -4.257], [-6.02, 6.02, -4.257], [2.007, 8.027, -2.838], [-2.007, 4.013, -2.838], [-2.007, 8.027, -2.838], [-6.02, 4.013, -2.838], [-6.02, 8.027, -2.838], [-4.013, 8.027, -1.419], [0.0, 0.0, -1.419], [0.0, 4.013, -1.419], [0.0, 8.027, -1.419], [-4.013, 4.013, -1.419], [-4.013, 10.033, 0.0], [0.0, 2.007, 0.0], [0.0, 6.02, 0.0], [0.0, 10.033, 0.0], [-4.013, 6.02, 0.0], [-2.007, 6.02, 1.419], [-2.007, 10.033, 1.419], [-6.02, 6.02, 1.419], [2.007, 6.02, 1.419], [-2.007, 2.007, 1.419], [-2.007, 8.027, 2.838], [-6.02, 4.013, 2.838], [-6.02, 8.027, 2.838], [2.007, 8.027, 2.838], [-2.007, 4.013, 2.838], [0.0, 4.013, 4.257], [0.0, 8.027, 4.257], [-4.013, 4.013, 4.257], [-4.013, 8.027, 4.257], [0.0, 0.0, 4.257], [0.044, 6.02, 5.695], [-0.057, 10.03, 5.687], [-3.932, 6.018, 5.68], [-4.033, 10.027, 5.726], [-0.071, 2.013, 5.646], [-6.032, 6.009, 6.927], [-2.082, 2.029, 7.108], [-2.032, 10.029, 7.178], [1.998, 5.993, 7.201], [-1.909, 6.022, 7.179], [-5.986, 4.114, 8.456], [2.005, 8.075, 8.56], [1.921, 3.857, 8.496], [-1.983, 8.041, 8.649], [-2.008, 3.986, 8.653], [0.079, 0.561, 9.822], [-4.056, 4.857, 9.83], [-4.121, 7.4, 9.848], [-0.035, 3.123, 9.96], [0.074, 8.234, 10.105], [0.443, 5.806, 10.822], [-3.297, 1.82, 12.223], [-7.296, 3.951, 12.257], [-5.102, 7.864, 12.259], [-2.249, 8.91, 12.272], [-4.282, 4.788, 12.319], [-1.465, 5.871, 12.342], [1.968, 7.004, 12.35], [-0.216, 2.932, 12.507], [0.808, 4.962, 13.82], [-6.2, 5.868, 13.843], [-2.272, 3.905, 13.866], [-4.231, 9.91, 13.866], [-5.253, 2.887, 13.877], [-1.242, 0.882, 13.886], [-3.25, 6.891, 13.921], [-0.235, 7.919, 13.942], [-2.238, 8.905, 14.598], [-1.213, 5.884, 14.606], [1.782, 6.917, 14.611], [-3.223, 1.896, 14.615], [-7.256, 3.911, 14.622], [-5.277, 7.896, 14.618], [-4.245, 4.887, 14.642], [-0.713, 4.396, 15.539], [0.287, 1.39, 15.57], [2.279, 5.392, 15.569], [-2.739, 10.417, 15.578], [-3.736, 3.381, 15.591], [-1.735, 7.401, 15.604], [1.284, 8.425, 15.604], [-4.76, 6.398, 15.603], [1.25, 3.39, 16.254], [-1.696, 2.411, 16.264], [-3.742, 8.417, 16.286], [3.29, 7.397, 16.288], [0.289, 6.394, 16.287], [-0.737, 9.42, 16.291], [-5.741, 4.383, 16.295], [-2.731, 5.388, 16.297], [-4.749, 6.408, 18.058], [-3.724, 3.384, 18.06], [-0.724, 4.394, 18.053], [0.276, 1.39, 18.053], [-2.734, 10.412, 18.065], [-1.729, 7.406, 18.062], [1.285, 8.422, 18.057], [2.28, 5.386, 18.056], [-5.74, 4.393, 18.752], [-0.725, 9.41, 18.755], [-1.724, 2.389, 18.744], [3.284, 7.402, 18.749], [-3.738, 8.405, 18.752], [-2.736, 5.398, 18.752], [0.28, 6.404, 18.751], [1.276, 3.388, 18.74], [-4.238, 4.896, 19.775], [-3.232, 1.886, 19.781], [-0.224, 2.89, 19.777], [-7.249, 3.893, 19.779], [-2.232, 8.908, 19.783], [-1.228, 5.9, 19.78], [1.782, 6.903, 19.773], [-5.244, 7.905, 19.78], [-6.245, 5.902, 20.464], [-5.24, 2.89, 20.466], [-2.229, 3.894, 20.464], [-1.227, 0.885, 20.463], [-4.24, 9.912, 20.465], [-3.236, 6.904, 20.466], [-0.223, 7.909, 20.466], [0.78, 4.896, 20.463], [-4.234, 4.897, 22.241], [-3.232, 1.886, 22.242], [-0.222, 2.89, 22.241], [-7.247, 3.891, 22.24], [-2.231, 8.908, 22.243], [-1.226, 5.9, 22.243], [1.783, 6.902, 22.241], [-5.239, 7.906, 22.243], [-6.242, 5.898, 22.928], [-5.241, 2.888, 22.927], [-2.228, 3.892, 22.928], [-1.228, 0.881, 22.926], [-4.239, 9.911, 22.929], [-3.233, 6.902, 22.931], [-0.227, 7.905, 22.929], [0.779, 4.894, 22.929], [-5.74, 4.393, 23.952], [-0.727, 9.409, 23.958], [-1.726, 2.386, 23.958], [3.287, 7.402, 23.956], [-3.735, 8.406, 23.962], [-2.729, 5.396, 23.957], [0.277, 6.399, 23.958], [1.283, 3.388, 23.958], [-4.732, 6.4, 24.649], [-3.731, 3.391, 24.645], [-0.722, 4.394, 24.652], [0.28, 1.381, 24.642], [-2.732, 10.414, 24.646], [-1.728, 7.401, 24.652], [1.282, 8.404, 24.644], [2.284, 5.396, 24.65]]}, "structure_relaxed_in_r2scan": {"lattice_angstrom": [[4.013, 8.027, 0.0], [-8.027, 4.013, 0.0], [2.511, -3.578, 39.778]], "species": ["Mo", "Mo", "Mo", "Mo", "Mo", "Mo", "Mo", "Mo", "B", "B", "B", "B", "B", "B", "B", "B", "B", "B", "B", "B", "B", "B", "B", "B", "Mo", "Mo", "Mo", "Mo", "Mo", "Mo", "Mo", "Mo", "Ge", "Ge", "Ge", "Ge", "Ge", "Ge", "Ge", "Ge", "Ge", "Ge", "Ge", "Ge", "Ge", "Ge", "Ge", "Ge", "Ge", "Ge", "Ge", "Ge", "Ge", "Ge", "Ge", "Ge", "Ge", "Ge", "Ge", "Ge", "Ge", "Ge", "Ge", "Ge", "Ge", "Ge", "Ge", "Ge", "Ge", "Ge", "Ge", "Ge", "Ge", "Ge", "Ge", "Ge", "Ge", "Ge", "Ge", "Ge", "Ge", "Ge", "Ge", "Ge", "Ge", "Ge", "Ge", "Ge", "Ge", "Ge", "Ge", "Ge", "Ge", "Ge", "Ge", "Ge", "Ge", "Ge", "Ge", "Ge", "Ge", "Ge", "Ge", "Ge", "Ge", "Ge", "Ge", "Ge", "Ge", "Ge", "Ge", "Ge", "Ge", "Ge", "Mo", "Mo", "Mo", "Mo", "Mo", "Mo", "Mo", "Mo", "B", "B", "B", "B", "B", "B", "B", "B", "B", "B", "B", "B", "B", "B", "B", "Mo", "Mo", "Mo", "Mo", "Mo", "Mo", "Mo", "Mo", "Mo", "Mo", "Mo", "Mo", "Mo", "Mo", "Mo", "Mo", "B", "B", "B", "B", "B", "B", "B", "B", "B", "B", "B", "B", "B", "B", "B", "B", "Mo", "Mo", "Mo", "Mo", "Mo", "Mo", "Mo", "Mo", "Mo", "Mo", "Mo", "Mo", "Mo", "Mo", "Mo", "Mo", "B", "B", "B", "B", "B", "B", "B", "B", "B", "B", "B", "B", "B", "B", "B", "B", "Mo", "Mo", "Mo", "Mo", "Mo", "Mo", "Mo", "Mo"], "cartesian_positions_angstrom": [[-0.242, 3.931, -13.392], [-4.223, 5.963, -13.351], [-2.215, 9.977, -13.354], [-5.208, 8.969, -13.348], [-7.245, 4.949, -13.367], [-3.227, 2.945, -13.374], [-1.236, 6.961, -13.362], [1.808, 7.956, -13.361], [-2.225, 4.954, -12.67], [-6.224, 6.95, -12.655], [-1.217, 1.928, -12.639], [-5.241, 3.961, -12.66], [0.795, 5.962, -12.656], [-3.22, 7.968, -12.583], [-4.234, 10.966, -12.597], [-0.219, 8.95, -12.624], [-3.725, 4.459, -11.698], [-0.715, 5.462, -11.709], [0.292, 2.432, -11.678], [-2.741, 11.475, -11.672], [1.288, 9.467, -11.667], [-1.706, 8.466, -11.628], [2.313, 6.45, -11.615], [-4.712, 7.45, -11.613], [1.301, 4.437, -11.02], [-1.697, 3.467, -10.977], [-2.696, 6.452, -10.91], [-5.762, 5.429, -10.94], [-3.691, 9.461, -10.869], [3.254, 8.457, -10.922], [-0.708, 10.496, -10.971], [0.341, 7.439, -10.968], [-3.802, 4.579, -9.354], [-0.628, 5.399, -9.38], [-2.857, 1.679, -9.362], [0.39, 2.582, -9.312], [-2.779, 11.424, -9.31], [-2.458, 7.921, -8.733], [-5.516, 9.044, -8.844], [1.93, 7.459, -8.428], [-0.251, 8.013, -7.235], [-4.182, 8.035, -7.015], [4.014, 8.008, -7.136], [-0.698, 4.07, -7.063], [-3.277, 4.026, -6.974], [0.003, 10.008, -5.743], [-4.017, 5.991, -5.662], [-4.0, 10.048, -5.647], [-0.011, 2.045, -5.721], [-0.053, 6.046, -5.688], [2.007, 6.02, -4.257], [-2.007, 2.007, -4.257], [-2.007, 6.02, -4.257], [-2.007, 10.033, -4.257], [-6.02, 6.02, -4.257], [2.007, 8.027, -2.838], [-2.007, 4.013, -2.838], [-2.007, 8.027, -2.838], [-6.02, 4.013, -2.838], [-6.02, 8.027, -2.838], [-4.013, 8.027, -1.419], [0.0, 0.0, -1.419], [0.0, 4.013, -1.419], [0.0, 8.027, -1.419], [-4.013, 4.013, -1.419], [-4.013, 10.033, 0.0], [0.0, 2.007, 0.0], [0.0, 6.02, 0.0], [0.0, 10.033, 0.0], [-4.013, 6.02, 0.0], [-2.007, 6.02, 1.419], [-2.007, 10.033, 1.419], [-6.02, 6.02, 1.419], [2.007, 6.02, 1.419], [-2.007, 2.007, 1.419], [-2.007, 8.027, 2.838], [-6.02, 4.013, 2.838], [-6.02, 8.027, 2.838], [2.007, 8.027, 2.838], [-2.007, 4.013, 2.838], [0.0, 4.013, 4.257], [0.0, 8.027, 4.257], [-4.013, 4.013, 4.257], [-4.013, 8.027, 4.257], [0.0, 0.0, 4.257], [0.034, 6.02, 5.68], [-0.046, 10.03, 5.675], [-3.95, 6.016, 5.676], [-4.045, 10.035, 5.713], [-0.06, 2.017, 5.64], [-6.036, 6.017, 6.937], [-2.067, 2.043, 7.089], [-2.038, 10.061, 7.132], [1.978, 5.993, 7.19], [-1.917, 6.015, 7.145], [-6.0, 4.119, 8.466], [1.982, 8.081, 8.532], [1.915, 3.862, 8.515], [-2.021, 8.06, 8.548], [-1.994, 3.995, 8.648], [0.05, 0.552, 9.816], [-4.041, 4.886, 9.796], [-4.094, 7.42, 9.833], [-0.038, 3.108, 9.957], [-0.009, 8.336, 9.969], [0.366, 5.987, 10.708], [-3.354, 1.766, 12.164], [-7.275, 3.88, 12.207], [-5.058, 7.89, 12.217], [-2.244, 8.867, 12.14], [-4.267, 4.76, 12.271], [-1.445, 5.863, 12.324], [1.979, 6.975, 12.306], [-0.214, 2.933, 12.448], [0.82, 4.931, 13.845], [-6.186, 5.868, 13.804], [-2.25, 3.899, 13.855], [-4.213, 9.886, 13.855], [-5.216, 2.849, 13.858], [-1.247, 0.876, 13.85], [-3.22, 6.889, 13.924], [-0.221, 7.91, 13.936], [-2.215, 8.896, 14.589], [-1.189, 5.873, 14.596], [1.792, 6.903, 14.585], [-3.197, 1.895, 14.597], [-7.239, 3.901, 14.59], [-5.263, 7.876, 14.601], [-4.222, 4.88, 14.613], [-0.691, 4.367, 15.521], [0.291, 1.396, 15.526], [2.297, 5.385, 15.555], [-2.72, 10.413, 15.558], [-3.724, 3.379, 15.576], [-1.713, 7.387, 15.594], [1.299, 8.406, 15.578], [-4.741, 6.379, 15.585], [1.258, 3.366, 16.251], [-1.677, 2.392, 16.26], [-3.73, 8.397, 16.288], [3.303, 7.416, 16.278], [0.295, 6.368, 16.297], [-0.712, 9.406, 16.294], [-5.743, 4.397, 16.283], [-2.703, 5.373, 16.296], [-4.73, 6.392, 18.039], [-3.721, 3.377, 18.041], [-0.712, 4.384, 18.034], [0.292, 1.375, 18.031], [-2.718, 10.403, 18.046], [-1.716, 7.394, 18.049], [1.293, 8.405, 18.038], [2.296, 5.384, 18.036], [-5.729, 4.384, 18.74], [-0.712, 9.402, 18.743], [-1.713, 2.38, 18.737], [3.298, 7.393, 18.737], [-3.726, 8.397, 18.738], [-2.721, 5.387, 18.744], [0.292, 6.392, 18.746], [1.29, 3.38, 18.732], [-4.226, 4.885, 19.762], [-3.22, 1.876, 19.761], [-0.21, 2.88, 19.762], [-7.236, 3.886, 19.765], [-2.219, 8.899, 19.77], [-1.215, 5.885, 19.769], [1.796, 6.894, 19.761], [-5.232, 7.896, 19.76], [-6.229, 5.891, 20.453], [-5.228, 2.88, 20.458], [-2.221, 3.882, 20.459], [-1.218, 0.873, 20.456], [-4.227, 9.899, 20.458], [-3.226, 6.892, 20.458], [-0.211, 7.896, 20.459], [0.797, 4.887, 20.457], [-4.224, 4.887, 22.237], [-3.226, 1.875, 22.238], [-0.212, 2.883, 22.24], [-7.236, 3.884, 22.235], [-2.22, 8.897, 22.238], [-1.214, 5.891, 22.242], [1.792, 6.894, 22.238], [-5.232, 7.896, 22.237], [-6.232, 5.891, 22.929], [-5.231, 2.878, 22.929], [-2.218, 3.883, 22.932], [-1.218, 0.876, 22.927], [-4.229, 9.903, 22.931], [-3.222, 6.894, 22.93], [-0.214, 7.896, 22.933], [0.793, 4.886, 22.935], [-5.732, 4.386, 23.947], [-0.715, 9.399, 23.956], [-1.721, 2.382, 23.958], [3.299, 7.396, 23.952], [-3.725, 8.394, 23.956], [-2.722, 5.389, 23.961], [0.292, 6.389, 23.964], [1.295, 3.381, 23.959], [-4.723, 6.391, 24.656], [-3.727, 3.38, 24.657], [-0.716, 4.385, 24.665], [0.285, 1.377, 24.65], [-2.725, 10.404, 24.655], [-1.717, 7.392, 24.66], [1.292, 8.398, 24.657], [2.298, 5.391, 24.665]]}}], "notes_on_the_results": {"notes": ["at hole barriers under 0.02 eV the Fermi level is inside r²SCAN's own valence band, whose holes may hold the barrier up", "the search could add or remove atoms at the chemical potentials given, as if from a reservoir, and the interface energy includes what that gained; had the two crystals been their only source, with pure elements left over, the same cells would give 1.93 J/m², or less if those elements reacted in turn"]}, "run_times": ["structure search with the learned potential PET-MAD, 3 runs (191 to 307 atoms): 1,349 to 4,024 s each on 16 vCPUs (AMD EPYC).", "r²SCAN relaxation in our DFT code (209 atoms): 588 s on 16 vCPUs (AMD EPYC).", "r²SCAN single point in our DFT code (209 atoms): 570 s on 60 vCPUs (Intel Xeon)."]}